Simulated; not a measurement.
{"formula": "Mo2BC", "space_group": "Cmcm", "property": "relaxed structure and ground state", "method": {"name": "PBEsol", "program": "dft", "in_general": "The crystal is relaxed with density functional theory in a plane-wave PAW code, using PBEsol, a GGA functional, with spin. DFT starts from a learned potential's guess (PET-MAD or PET-OMat) where that lies near the starting structure, and from the starting structure too where the guess goes far. A few collinear magnetic orders are tried wherever a moment survives, and the relaxation keeps the starting symmetry unless such an order lowers it. All this is at 0 K, for perfectly ordered crystals, without zero-point energy, spin–orbit coupling, a Hubbard U or long-range dispersion forces."}, "values": {"volume_Å3_per_atom": 10.17, "density_g_per_cm3": 8.76, "formation_energy_eV_per_atom": -0.338, "band_gap_eV": 0.0, "magnetic_order": "none"}, "structure": {"cell": {"a": 3.079, "b": 17.349, "c": 3.047}, "sites": [["Mo", "4c", 0, 0.072, 0.25], ["Mo", "4c", 0, 0.3146, 0.25], ["B", "4c", 0, 0.4717, 0.25], ["C", "4c", 0, 0.1914, 0.25]], "relaxed_in": "PBEsol", "starting_structure": "a calculated one from the Materials Project", "before_relaxation": {"space_group": "Cmcm", "cell": {"a": 3.115, "b": 17.541, "c": 3.077}, "sites": [["Mo", "4c", 0, 0.0719, 0.25], ["Mo", "4c", 0, 0.3145, 0.25], ["B", "4c", 0, 0.4721, 0.25], ["C", "4c", 0, 0.1912, 0.25]]}}, "notes_on_the_results": {"notes": ["Relaxed Mo₂BC: space group Cmcm, 8 atoms in the primitive cell, 10.17 Å³ per atom, 8.76 g/cm³", "Neighbours: Mo1 has 1 C at 2.07 Å, 6 B (4 at 2.29 and 2 at 2.32 Å) and 10 Mo (6 at 2.93, 2 at 3.05 and 2 at 3.08 Å). Mo2 has 5 C (1 at 2.14 and 4 at 2.17 Å), 1 B at 2.72 Å and 12 Mo at 2.93 to 3.12 Å [MoC₅B octahedron, uneven bonds]. B has 2 B at 1.81 Å (114° apart) and 7 Mo (4 at 2.29, 2 at 2.32 and 1 at 2.72 Å). C has 6 Mo (1 at 2.07, 1 at 2.14 and 4 at 2.17 Å).", "Formation energy: −0.338 eV per atom, from bcc Mo (space group Im-3m), α-rhombohedral B (space group R-3m) and graphite (space group P6_3/mmc).", "Magnetism: no moments. No lower state came from starting with parallel or opposed spins.", "Band gap (PBEsol): none, so it is a metal. The density of states at the Fermi level, averaged over about 0.1 eV, is 0.36 per eV per atom."]}, "run_times": {"this_calculation": ["PBEsol single point, 10 runs: from 4 s (8 atoms, 480 k-points, light settings) to 13 s (16 atoms, 192 k-points, spin-polarised, light settings) on 4 vCPUs (AMD EPYC), summing to 74 s.", "PBEsol single point, 3 runs (16 atoms, spin-polarised, light settings): from 5 s (196 k-points) to 7 s (240 k-points) on 16 vCPUs (AMD EPYC), summing to 17 s.", "PBEsol relaxation (8 atoms, 560 k-points, 6 steps): 8 s on 4 vCPUs (AMD EPYC).", "PBEsol relaxation (8 atoms, 1,056 k-points, 4 steps): 5 s on 16 vCPUs (AMD EPYC).", "PBEsol single point with band energies (8 atoms, 640 k-points, bands at 456 k-points): 12 s on 4 vCPUs (AMD EPYC).", "Together these used 12 vCPU-minutes."]}}